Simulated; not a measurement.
{"formula": "C16H14F2O3S", "space_group": "P1", "property": "refractive index and optical absorption", "method": {"name": "r²SCAN+rVV10 by independent particles, moved to HSE06's gap, without excitons, local fields, phonons or spin–orbit coupling", "program": "dft", "known_error": "In our tests on three crystals of molecules or rare-gas atoms the refractive index was 6 to 9% too high, partly because their relaxed cells are denser than the measured ones."}, "notes": ["Local fields, which are strong in a molecule or a molecular ion, would lower the index most along its bonds, and can halve the birefringence, though they hardly changed a carbonate's.", "The onsets rest on HSE06's gap, which is too narrow in such crystals, and leave out excitons, which lower a real edge and so take back much of that error, or reverse it. In our two tests, that gap lay 0.3 and 0.4 eV above the measured edge of absorption.", "Coordinates of k are in the reciprocal axes of the conventional cell.", "The remaining notes are on the crystal's structure and ground state.", "In a crystal of molecules, the gap in r²SCAN+rVV10 was typically 35 to 45% narrower than by G₀W₀ in our tests."], "values": {"refractive_index_at_long_wavelengths": 1.75, "electronic_permittivity": 3.05, "refractive_index_at_589_nm": 1.78, "refractive_index_at_589_nm_by_polarisation": {"at 33° from b": 1.72, "at 51° from c": 1.8, "at 41° from c": 1.84}, "birefringence_at_long_wavelengths": 0.11, "birefringence_at_589_nm": 0.121, "abbe_number": 26, "onset_of_direct_absorption_at_1_per_μm_eV": 4.25, "onset_above_band_gap_eV": 0.28, "onset_of_direct_absorption_at_10_per_μm_eV": 4.74, "direct_absorption_at_589_nm_per_μm": 0, "efficiency_of_an_ideal_solar_cell_0.5_μm_thick_by_direct_absorption_percent": 0.0}, "structure": {"cell": {"a": 7.841, "b": 8.449, "c": 11.109, "alpha": 90.04, "beta": 81.22, "gamma": 69.42}, "sites": [["C", "1a", 0, 0, 0], ["C", "1a", 0.0005, 0.0331, 0.1341], ["C", "1a", 0.0233, 0.9012, 0.7531], ["C", "1a", 0.0319, 0.7106, 0.4165], ["C", "1a", 0.0703, 0.8303, 0.958], ["C", "1a", 0.0569, 0.5108, 0.6106], ["C", "1a", 0.0864, 0.7807, 0.8362], ["C", "1a", 0.2047, 0.618, 0.4454], ["C", "1a", 0.2187, 0.5157, 0.5435], ["C", "1a", 0.2188, 0.0676, 0.4785], ["C", "1a", 0.3163, 0.8855, 0.1535], ["C", "1a", 0.3205, 0.413, 0.0924], ["C", "1a", 0.3384, 0.3219, 0.1964], ["C", "1a", 0.4407, 0.1501, 0.8134], ["C", "1a", 0.4457, 0.1029, 0.6925], ["C", "1a", 0.479, 0.4222, 0.024], ["C", "1a", 0.51, 0.2463, 0.2325], ["C", "1a", 0.5098, 0.8842, 0.5213], ["C", "1a", 0.5162, 0.0298, 0.8939], ["C", "1a", 0.5212, 0.9344, 0.6497], ["C", "1a", 0.5951, 0.8623, 0.85], ["C", "1a", 0.5971, 0.8115, 0.7306], ["C", "1a", 0.6528, 0.343, 0.0548], ["C", "1a", 0.6685, 0.2569, 0.163], ["C", "1a", 0.6931, 0.8012, 0.4348], ["C", "1a", 0.77, 0.275, 0.4171], ["C", "1a", 0.7631, 0.6694, 0.2339], ["C", "1a", 0.8531, 0.1881, 0.2067], ["C", "1a", 0.869, 0.7034, 0.4829], ["C", "1a", 0.8827, 0.6016, 0.5836], ["C", "1a", 0.9394, 0.1228, 0.9154], ["C", "1a", 0.9481, 0.0694, 0.7954], ["H", "1a", 0.021, 0.795, 0.3423], ["H", "1a", 0.0281, 0.8677, 0.6581], ["H", "1a", 0.1128, 0.7344, 0.023], ["H", "1a", 0.1458, 0.6475, 0.8073], ["H", "1a", 0.1635, 0.1702, 0.4199], ["H", "1a", 0.1577, 0.1101, 0.5735], ["H", "1a", 0.1821, 0.96, 0.4528], ["H", "1a", 0.189, 0.4669, 0.0613], ["H", "1a", 0.2168, 0.3082, 0.249], ["H", "1a", 0.2746, 0.8002, 0.2161], ["H", "1a", 0.3292, 0.6273, 0.393], ["H", "1a", 0.3504, 0.4486, 0.5713], ["H", "1a", 0.3638, 0.8223, 0.0621], ["H", "1a", 0.3755, 0.2822, 0.8446], ["H", "1a", 0.3876, 0.1973, 0.6302], ["H", "1a", 0.4291, 0.9121, 0.1848], ["H", "1a", 0.4394, 0.7924, 0.5276], ["H", "1a", 0.5205, 0.1785, 0.3153], ["H", "1a", 0.5141, 0.0631, 0.9884], ["H", "1a", 0.6348, 0.3657, 0.406], ["H", "1a", 0.7069, 0.6028, 0.176], ["H", "1a", 0.7199, 0.9056, 0.3864], ["H", "1a", 0.7594, 0.2221, 0.5061], ["H", "1a", 0.7583, 0.7897, 0.1942], ["H", "1a", 0.866, 0.3439, 0.4119], ["H", "1a", 0.9119, 0.2885, 0.2014], ["H", "1a", 0.9075, 0.5909, 0.236], ["H", "1a", 0.9822, 0.9231, 0.1793], ["O", "1a", 0.1712, 0.0432, 0.1551], ["O", "1a", 0.4128, 0.0256, 0.4586], ["O", "1a", 0.5603, 0.5497, 0.6176], ["O", "1a", 0.6523, 0.6969, 0.3503], ["O", "1a", 0.8351, 0.1372, 0.3281], ["O", "1a", 0.9756, 0.3929, 0.0183], ["S", "1a", 0.6892, 0.5885, 0.6885], ["S", "1a", 0.8484, 0.3484, 0.9491], ["F", "1a", 0.071, 0.4174, 0.7095], ["F", "1a", 0.4627, 0.5075, 0.921], ["F", "1a", 0.6737, 0.7445, 0.9263], ["F", "1a", 0.877, 0.1859, 0.7164]], "relaxed_in": "r²SCAN+rVV10", "starting_structure": "a measured one from the Crystallography Open Database"}, "ground_state": {"method": "r²SCAN+rVV10", "program": "dft", "energy_above_hull_meV_per_atom": 297, "magnetic_order": "none"}, "notes_on_the_results": {"notes": ["Every transition is moved up by 1.03 eV, which makes the least direct gap 4.00 eV, as in HSE06. The band gap in HSE06 is 3.97 eV, and without phonons nothing is absorbed between the two.", "The transition across r²SCAN+rVV10's least direct gap, at the zone-boundary point k = (0, 0.5, −0.5), is forbidden or nearly so: its Kane energy 2|p|²/m is under 0.01 eV. The first transition at that point whose mean Kane energy is 1 eV or more lies 1.88 eV higher.", "Some polarisation reaches 1 per μm at 4.02 eV, and each has done so by 4.72 eV. But they don't all reach it at once until 4.91 eV.", "Up to 11 eV, the mean ε₂, smoothed by 0.1 eV, has peaks of 2.3 at 5.2 eV, 4.5 at 6.1 eV, 1.0 at 7.6 eV and 1.2 at 8.4 eV.", "The remaining notes are on the crystal's structure and ground state.", "Its volume ends 6% smaller than in the measured structure from which it began. The calculation leaves out thermal and zero-point expansion."]}, "run_times": {"this_property": ["HSE06 single point with band energies (72 atoms, 18 k-points, bands at 6 k-points): 65 s on 32 vCPUs (Intel Xeon).", "r²SCAN+rVV10 single point with independent-particle optics (72 atoms, 24 k-points, 284 bands, k·p interpolation between the k-points): 1.9 min on 16 vCPUs (Intel Xeon).", "r²SCAN+rVV10 single point with independent-particle optics (72 atoms, 24 k-points, 1 k-point for the optics, 99 empty bands): 42 s on 16 vCPUs (AMD EPYC).", "Together these used 77 vCPU-minutes."]}}